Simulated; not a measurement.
{"step": "CHCCH* → CHC* + CH*", "face": "NiSi(111)", "about": "Part of a network of reactions for the thermal atomic layer deposition of NiSi on itself. The slab was cut from the crystal at rev-vdW-DF2's lattice (a = 5.156, b = 3.364, c = 5.600 Å), and is 8.2 Å thick, with its lowest 57% of atoms held and Ni and Si outermost. In rev-vdW-DF2 it had the lowest surface energy, by only 1 to 3%, of 39 endings of 9 low-index faces that aren't polar, each in its smallest cell, at chemical potentials midway between those of the film's equilibria with its two neighbouring solids. In rev-vdW-DF2's tests of this slab with Cl, CO and an adatom, a finer k-mesh than the energies' moved an energy of adsorption by up to 0.01 eV (0.8%), a wider cell (where the site was the same) by 0.009 eV (0.7%), and more held layers by 0.03 eV (2.3%), where the percentages are of those energies' mean size.", "method": "Plane-wave PAW DFT in our DFT code. rev-vdW-DF2 made the structures and vibrations, from starts that learned potentials proposed, and r²SCAN+rVV10, optB88-vdW and RPBE are single points on those structures. optB88-vdW is close kin to rev-vdW-DF2, so their agreement shows little, and RPBE has no dispersion, so it binds large fragments too weakly. A star marks what is adsorbed. Each fragment is alone in its cell on a clean face, where a film that grows is crowded and rough. Energies are electronic, with no zero-point energy unless they say so. The slab is Ni42Si48, with its lowest 51 atoms held, in a cell of 1.16 nm² by 22.5 Å, with a dipole correction. Its k-mesh is 2×2 shifted for structures and 3×3 shifted for energies, which are extrapolated from a Gaussian smearing of 0.2 eV. Each energy had a search for lower electronic states. rev-vdW-DF2's also tested for a magnet, and the other methods have spin only where it found one. Wavenumbers are with the slab held still, so by the reduced mass the stretch of a bond to one of its atoms is too low, by up to about half where that atom is much the lighter. Reactants and products are each at their lowest found, and apart, from runs that aren't among those timed here. Atoms count as bonded within 1.22 times the sum of their covalent radii plus 0.1 Å, and hollows of different stacking aren't told apart.", "search": "The learned potential PET-MAD began 18 scans and 40 guesses with the bonds half made, and refined the lowest, which it also tried at 24 other places. Another learned potential climbed from 32 copies of the lowest tops. DFT tried 2 of the lowest paths, and a lower one may exist. Moves between sites and conformers are taken to be faster than the step. One calculator jumped between all these structures, which is the likely cause of any warning on its trajectory's energy.", "known_errors": ["Against 15 barriers of small molecules on Ru, Rh, Ir and NiAl, derived from measurements (three are those of functionals that match molecular beams, one of them RPBE), the mean absolute error was 0.41 eV (46% of the mean size) in rev-vdW-DF2, 0.50 (55%) in r²SCAN+rVV10, 0.35 (39%) in optB88-vdW and 0.16 (18%) in RPBE. On average rev-vdW-DF2 put the 7 from the gas 0.56 eV (77%) too low, the 5 splittings on the surface 0.29 eV (31%) too low and the 3 recombinations 0.28 eV (22%) too high. In rev-vdW-DF2, 29 differences between them of over 0.2 eV (0.87 on average) were 58% off, and 86% had the right sign. So rev-vdW-DF2 missed our pass mark (0.2 eV and 25%, with differences under 50% off and 85% right in sign). RPBE met it. Trends between faces are barely tested. No measured case had a halogen, a precursor or a large ligand, or was on Mo or a silicide.", "A random 162 steps were searched again on PET-MAD alone, about three times as hard and from another seed. In rev-vdW-DF2 its top was over 0.1 eV lower (about 14% of a typical barrier) in 24, and that much higher in 11. Only 10 of the lower ones were converged saddles that lead to the products, and those were at most 0.5 eV lower.", "As a test of the program alone, VASP made r²SCAN+rVV10 single points on the same structures for 1099 steps of smaller fragments without spin. Its barriers differed from our DFT code's by a mean 0.004 eV (0.6% of their mean size), and by at most 0.03."], "outcome": "The top is a saddle that was converged on DFT's forces, with a negative curvature along its mode. DFT relaxations from its two sides gave the structures before and after it. Those could stop at 0.05 eV/Å, so either may be a shelf and no true minimum.", "top_above_the_reactants_eV": {"rev-vdW-DF2": 1.85, "r²SCAN+rVV10": 1.88, "optB88-vdW": 1.88, "RPBE": 2.02, "range": "0.17 eV, 9% of their mean size (0.03 eV without RPBE)"}, "reaction_energy_eV": {"rev-vdW-DF2": 0.71, "r²SCAN+rVV10": 0.72, "optB88-vdW": 0.69, "RPBE": 0.68, "range": "0.04 eV, 6% of their mean size (0.03 eV without RPBE)", "signs": "agree"}, "rates": {"about": "By transition-state theory, at kT/h over the highest in free energy of the top and the two sides, with no tunnelling, diffusion or count of equivalent paths. Where two fragments meet, a constant is per site, and is to be multiplied by both coverages. The adsorbate's atoms vibrate harmonically on a rigid slab, with imaginary modes and those under 50 cm⁻¹ raised to that, which understates the entropy of what is loosely bound.", "°C": [200, 300, 400], "forward": {"rev-vdW-DF2_zero_point_change_to_the_top_eV": -0.07, "rev-vdW-DF2_prefactor_over_the_top_at_300_°C_per_s": "1.0e+13", "log10_rate_constant_per_s": {"rev-vdW-DF2": [-6.0, -2.6, -0.3], "r²SCAN+rVV10": [-6.3, -2.9, -0.5], "optB88-vdW": [-6.3, -2.9, -0.5], "RPBE": [-7.8, -4.1, -1.5], "range": [1.8, 1.5, 1.2], "range_without_RPBE": [0.3, 0.3, 0.2]}}, "backward": {"rev-vdW-DF2_zero_point_change_to_the_top_eV": -0.01, "rev-vdW-DF2_prefactor_over_the_top_at_300_°C_per_s": "6.1e+12", "log10_rate_constant_per_s": {"rev-vdW-DF2": [0.7, 2.8, 4.3], "r²SCAN+rVV10": [0.5, 2.7, 4.2], "optB88-vdW": [0.2, 2.4, 4.0], "RPBE": [-1.3, 1.1, 2.9], "range": [2.0, 1.7, 1.4], "range_without_RPBE": [0.5, 0.4, 0.3]}}}, "in_rev-vdW-DF2": {"apart": {"CHCCH*": "C to 1 Ni and 1 Si (×2); C to 2 Si", "CH*": "C to 1 Ni and 3 Si", "CHC*": "C to 1 Ni and 2 Si; C to 1 Ni and 1 Si"}, "along_the_path": {"before": {"eV_against_the_top_on_the_structures_mesh": -1.24, "parting_C1–C3_Å": 1.5, "bonded": "C to 2 Si; C to 1 Ni and 2 Si; C to 1 Ni and 1 Si"}, "top": {"eV_against_the_top_on_the_structures_mesh": 0.0, "parting_C1–C3_Å": 2.1, "bonded": "C to 1 Ni and 2 Si; C to 1 Ni and 1 Si (×2)"}, "after": {"eV_against_the_top_on_the_structures_mesh": -0.09, "parting_C1–C3_Å": 2.51, "bonded": "C to 1 Ni and 2 Si; C to 2 Ni and 2 Si; C to 1 Ni and 1 Si"}}, "at_the_top": {"bonds_to_the_slab_Å": {"C1–Si(s)": [1.86, 1.87], "C1–Ni(s)": [2.1], "C3–Si(s)": [1.83], "C3–Ni(s)": [1.98], "C4–Si(s)": [1.86], "C4–Ni(s)": [2.05]}, "own_bonds_Å": {"C1–H2": 1.1, "C3–C4": 1.44, "C4–H5": 1.1}, "bader_charge_e": -3.15, "bader_charges_e": {"C1": -1.5, "H2": 0.08, "C3": -0.96, "C4": -0.83, "H5": 0.06}, "work_function_eV": {"clean": 4.92, "with_it": 4.64}, "d_band_centre_of_the_bonded_atoms_when_clean_eV": -2.1, "largest_move_of_a_slab_atom_Å": 0.35, "wavenumbers_cm-1": "302i 307 345 448 503 567 611 673 722 795 906 1063 1147 2983 3022", "structure_Å": "C1 0.00 0.00 0.33; H2 -0.02 -0.27 1.39; C3 -0.15 -2.09 0.16; C4 -1.47 -2.30 0.70; H5 -1.62 -2.15 1.78; Ni(s) 0.54 -1.08 -1.39; Si(s) -1.60 0.10 -0.62; Si(s) 1.63 0.68 -0.28; Si(s) 1.57 -2.68 0.25; Si(s) -1.88 -3.89 -0.18; Ni(s) -3.17 -1.63 -0.22"}}, "run_times": ["a search for a fragment's poses with the learned potential PET-MAD (95 atoms): 538 s on 16 vCPUs (AMD EPYC).", "a search for a step's saddles with the learned potential PET-MAD (95 atoms): 724 s on 16 vCPUs (AMD EPYC).", "rev-vdW-DF2 search for a saddle and its ends in our DFT code, with the learned potential PET-MAD choosing the steps (95 atoms): 586 s on 16 vCPUs (AMD EPYC).", "rev-vdW-DF2 relaxation of a slab in our DFT code (90 atoms): 40 s on 16 vCPUs (AMD EPYC).", "rev-vdW-DF2 single point on a slab in our DFT code, with a search for lower electronic states, 3 runs (90 to 95 atoms): 17 to 367 s each on 16 vCPUs (AMD EPYC).", "r²SCAN+rVV10 single point on a slab in our DFT code, with a search for lower electronic states, 2 runs (90 to 95 atoms): 106 to 130 s each on 16 vCPUs (AMD EPYC).", "optB88-vdW single point on a slab in our DFT code, with a search for lower electronic states, 2 runs (90 to 95 atoms): 37 to 67 s each on 16 vCPUs (AMD EPYC).", "RPBE single point on a slab in our DFT code, with a search for lower electronic states, 2 runs (90 to 95 atoms): 27 to 61 s each on 16 vCPUs (AMD EPYC).", "searches for saddles and their ends with a learned potential, and not DFT (95 atoms): 21 s on one shared H100.", "rev-vdW-DF2 force constants of an adsorbate by finite differences in our DFT code (95 atoms): 387 s on 16 vCPUs (AMD EPYC)."]}